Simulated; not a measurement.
{"formula": "YScAg4", "space_group": "Cmmm", "property": "optical response and colour of a metal", "method": {"name": "r²SCAN", "program": "dft", "known_error": "In our tests on 21 metals, its reflectance near 633 nm missed the measured one by 4 percentage points in the median, but by 19 to 28 in copper, TiN and AuAl₂, and in an earlier test by 38 in VN."}, "notes": ["The spectrum is that of independent particles, without local fields or spin–orbit coupling. The free electrons' damping isn't calculated, but taken as 0.1 eV. The transitions between bands are smeared by 0.1 eV, and their lifetimes, which would smooth peaks and dips, are left out.", "A reflectance is a flat surface's at normal incidence, and the colour is that of its mirror reflection in daylight. They and ε are means over polarisations. The film is free-standing and has that mean ε, and the sunlight is AM1.5G. The sphere is far smaller than the wavelength, and a value for a range is a mean over photon energy. The dip is the lowest clear local minimum from 390 to 750 nm, and its place is only rough.", "r²SCAN puts the filled d bands of Ag too high, so any transitions from them begin too low, in a true metal by some tenths of an eV.", "The lowest plasmon is taken as the first energy at which ε₁ rises through zero with an ε₂ under 2, or under 5 if that zero is sharp. The strongest peak of energy loss can lie far higher. Over 8 eV ε₁ often grazes zero, so the plasmon can be many eV wide, and another zero could have counted. Its energy hasn't been tested against measurement."], "structure": {"cell": {"a": 5.138, "b": 9.079, "c": 5.123}, "sites": [["Y", "2a", 0, 0, 0], ["Sc", "2c", 0.5, 0, 0.5], ["Ag", "4i", 0, 0.3339, 0], ["Ag", "4j", 0, 0.1732, 0.5]], "relaxed_in": "r²SCAN", "starting_structure": "a calculated one from the Alexandria database"}, "values": {"unscreened_plasma_energy_of_free_electrons_eV": 4.09, "least_unscreened_plasma_energy_over_polarisations_eV": 3.85, "polarisation_of_plasmon_and_onset": "along a", "lowest_plasmon_eV": 10.65, "interband_onset_eV": null, "reflectance_percent": {"450 nm": 40, "550 nm": 57, "633 nm": 51, "650 nm": 50}, "permittivity_at_633_nm": {"ε1": 2.9, "ε2": 20}, "dip_in_reflectance": {"wavelength_nm": 400, "reflectance_percent": 37}, "interband_ε2": {"0.5 eV": 18, "0.75 eV": 13, "1 eV": 15, "1.25 eV": 20, "1.5 eV": 18, "2 eV": 20, "3 eV": 8.8, "5 eV": 6.2}, "colour_CIELAB": {"L*": 78, "a*": -6, "b*": 14, "C*": 15}, "sunlight_absorbed_by_an_opaque_piece_percent": 48, "daylight_through_a_10_nm_film_percent": 28, "width_of_hyperbolic_range_eV": 0.0, "absorption_of_a_small_sphere_in_water_um2_per_um3": {"400 to 700 nm": 20, "700 to 1350 nm": 6.9}, "mean_interband_ε2_from_800_to_2500_nm": 16}, "ground_state": {"method": "r²SCAN", "program": "dft", "energy_above_hull_meV_per_atom": 13, "magnetic_order": "none"}, "notes_on_the_results": {"notes": ["The free electrons' plasma energy is 4.09 eV (4.3 along a, 3.8 along b and 4.1 along c). The plasmon is given for light polarised along a, where the crystal conducts best. That polarisation's ε₁ first rises through zero at 1.00 eV, but with an ε₂ of 18 that is too damped to count as a plasmon. The lowest zero that is sharp, or has little loss, is the plasmon at 10.65 eV. By axis, the lowest plasmons are: none under 8 eV (a zero at 1.00 eV is too damped) along a, 6.80 eV (a zero at 0.89 eV is too damped) along b and none under 8 eV (a zero at 1.03 eV is too damped) along c.", "Up to 8 eV, the mean ε₂ of the transitions between bands has local peaks of 20 at 2.0 eV and 7.6 at 6.0 eV. For light polarised along a, the ε₂ of the transitions between bands is already over 1 at 0.3 eV, the lowest energy that is looked at, so no onset is given. A clear window, in which it stays under 1 just above the plasmon, is looked for only where the plasmon lies under 5 eV.", "At 633 nm, depending on the polarisation, it reflects 51% along a, 54% along b and 49% along c, a contrast of 5 points.", "The absorption of a small sphere of it in water has no strong, clear peak between 0.5 and 5 eV, but rises to 79 μm² per μm³ by 5 eV. The sphere's plasmon needs ε₁ near −3.5 and a small ε₂.", "From 3.70 eV to 4.25 eV, ε₁ is negative for one polarisation and positive for another, and that is the widest of several such stretches. But to count as hyperbolic it has to be larger in size than ε₂ in both, and no such range is 0.05 eV wide. Within that stretch it comes nearest at 3.90 eV, where ε is −2.1 + 10i along a, 1.9 + 9.3i along b and −0.17 + 10i along c."]}, "run_times": {"this_property": ["r²SCAN single point with independent-particle optics (6 atoms, 560 k-points, 280-point k-mesh for the optics, 95 bands, k·p interpolation between the k-points): 90 s on 4 vCPUs (Intel Xeon)."]}}